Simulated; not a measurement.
{"formula": "Sr2V2O7", "space_group": "C2/m", "property": "point defect", "of": {"defect": "Sr vacancy"}, "method": {"name": "r²SCAN supercell at one k-point, searched from several starting structures in PBEsol, corrected for its size, and set against HSE06's band edges", "program": "VASP 6.6.1, with our DFT code for the band edges and the permittivity, and pydefect 0.10.1 for the correction", "known_error": "This sort of defect wasn't checked systematically, but donors' levels deeper than 0.1 eV were 0.4 eV from measured ones on average, and anion vacancies' 0.6 eV, and localised holes were up to 0.8 eV too deep; formation energies were 0.5 eV off for Schottky and Frenkel pairs, nearly all in halides, and a like calculation of neutral oxygen vacancies was 0.8 eV off."}, "notes": ["Charges from +2 to −2 were calculated, in a supercell of 55 atoms whose images lie 9.7 Å apart. There, at one mean-value k-point, away from Γ, VASP relaxed 25 defect structures with PBEsol, and then, with r²SCAN, the best at each charge that the defect held. A relaxation stops, often at its first step in the second functional, once it is predicted to gain under 4 meV more in the first or 8 meV in the second, and that gain is counted. One that runs out of steps may have up to 50 meV left. The size correction (after Kumagai and Oba) uses a static permittivity of 7.9 to 9.2 by axis.", "The remaining notes are on the crystal's structure and ground state.", "In our tests on thirteen oxides of pentavalent V, the gap in r²SCAN was from 13% narrower than the measured one to 30% wider, and more often wider."], "caution": "Some of these results are doubtful; see the notes after them.", "structure": {"cell": {"a": 7.604, "b": 9.711, "c": 4.994, "beta": 101.29}, "sites": [["Sr", "4g", 0, 0.3012, 0], ["V", "4i", 0.2186, 0, 0.4168], ["O", "2c", 0, 0, 0.5], ["O", "4i", 0.3717, 0, 0.7096], ["O", "8j", 0.2408, 0.143, 0.2331]], "relaxed_in": "r²SCAN", "starting_structure": "a calculated one from the Alexandria database"}, "values": {"host_band_gap_eV": 4.89, "stable_charges": [0, -1, -2], "transition_levels": [{"charges": "0/-1", "above_valence_band_eV": null, "below_conduction_band_eV": null}, {"charges": "-1/-2", "above_valence_band_eV": 1.61, "below_conduction_band_eV": 3.28, "kind": "hole localised at the defect"}], "formation_energy_with_fermi_level_at_valence_band_top_eV": {"0": 4.28, "-1": 5.52, "-2": 7.13}, "formation_energy_with_fermi_level_in_mid_gap_eV": 2.24, "growth_for_these_energies": {"favours_the_defect": "most", "chemical_potentials_from_elements_at_0_K_eV": {"Sr": -6.59}, "in_equilibrium_with": ["O₂ gas at 1000 K and 1 bar", "solid SrV₂O₆ from the Materials Project"]}, "opposite_growth": {"chemical_potentials_from_elements_at_0_K_eV": {"Sr": -6.07}, "in_equilibrium_with": ["solid Sr₃V₂O₈ from the Materials Project", "solid Sr₂V₃O₉ from the Materials Project"], "adds_to_formation_energy_eV": 0.52}, "unpaired_electrons": {"0": 0, "-1": 1, "-2": 0}, "capture_of_a_carrier": {"charge_before": -1, "captures": "electron", "zero_phonon_line_eV": 3.28, "relaxation_energy_eV": 0.86, "mean_phonon_energy_meV": 75, "huang_rhys_factor": 11.4, "classical_barrier_to_nonradiative_capture_eV": 1.71, "emission_peak_if_radiative_eV": 2.42, "emission_width_at_300_K_eV": 0.63}}, "ground_state": {"method": "r²SCAN", "program": "our DFT code", "energy_above_hull_meV_per_atom": 26, "magnetic_order": "none"}, "notes_on_the_results": {"notes": ["Aligned by the mean electrostatic potential, HSE06's valence-band top lies 0.70 eV below r²SCAN's, and its conduction-band bottom 0.53 eV above r²SCAN's, whose gap is 3.66 eV with the supercell's settings. Unless it is said below, a deep level stays put while those edges move, so its depth changes by that edge's shift.", "The level (0/−1) isn't settled, since if the localised hole comes out too deep, it comes out too near the valence band. The crossing (0/−2) doesn't depend on that, and lies 1.42 eV above the valence-band top. At the level (−1/−2) the hole is localised on a pair of O that were 2.75 Å apart. Its energy is taken from the orbital that it empties, in the distorted cell with that orbital filled, since r²SCAN would spread it out, and moves with the valence-band top from r²SCAN to HSE06.", "At a charge of −2, one O atom nearby moves 1.0 Å, and then has 2 V at 1.81 Å, while 2 other O atoms move 0.7 Å away from the site. At a charge of 0, one O atom nearby moves 1.3 Å, and then has 1 O at 1.45 Å, while 4 other O atoms move 0.7 to 1.1 Å. At a charge of −1 the defect has the localised hole. It is shared by two O, which close from 2.75 to 2.62 Å and hold 51% and 34% of its orbital.", "At a charge of −1 the defect can capture an electron from the conduction-band bottom, which frees 3.28 eV. The atoms then move, by 2.9 amu^½ Å in mass-weighted distance, and give 0.86 eV to phonons, so the emission peaks at 2.42 eV. Of that relaxation, 0.35 eV is the correction for the cell's size, mostly for the ions' polarisation beyond it. The motion and its forces are only those within the cell. By the forces that set off that motion, the phonons' mean energy is 75 meV, and so the Huang–Rhys factor is 11. That makes the band 0.60 eV wide at half its height in the cold, and 0.63 eV at 300 K. The two states' parabolas cross 1.7 eV up, which is the classical barrier to capture without light. Any error in HSE06's gap passes into these energies. Stiff modes rule the phonons' mean energy, so the Huang–Rhys factor is a lower bound. The electron is taken from its band's edge, though by this method it first traps itself in this crystal, by 0.61 eV, which would lower the zero-phonon line by as much. In our tests in GaN, this method's emission peaks were 0.15 to 0.9 eV too low.", "At a charge of +2 and 0 at least one starting structure didn't settle, or rearranged the whole cell, and is left out. At a charge of 0 or above, the vacancy's holes can bond the anions around it in many ways. So further starting structures brought those anions together, or moved one towards the empty site. The most promising new structures, if any, were also relaxed in r²SCAN, and count where it finds them clearly lower. A still lower one isn't ruled out.", "By this method a hole also traps itself in the perfect crystal, by 0.58 eV, so no more than the rest of its depth binds it to the defect.", "These numbers aren't settled, and are only for information. Counted from the valence-band top, the runs put the level (0/−1) at 1.24 eV.", "O₂ is taken as no richer than at 1000 K and 1 bar, and all else is at 0 K. With the Fermi level less than 1.33 eV below the conduction-band bottom its energy is below zero, so it would form until it had pushed the Fermi level back.", "The charge −1 is stable by only 0.19 eV, which is within this method's error, so it may not be stable at all. Only the nearest neighbours are listed, so longer bonds may be left out. In such a compound of V, HSE06's gap may be too wide as well as too narrow, and the levels' depths err with it. The edges' error also passes into the formation energies of charged states, and of those with a shallow or localised carrier.", "The remaining notes are on the crystal's structure and ground state.", "The crystal lies 26 meV per atom above another structure of this formula, in space group P4_1."]}, "run_times": {"this_property": ["Our DFT code, r²SCAN single point (11 atoms, 48 k-points): 9 s on 4 vCPUs (AMD EPYC).", "Our DFT code, HSE06 single point with band energies (11 atoms, 36 k-points, bands at 4 k-points): 41 s on 16 vCPUs (AMD EPYC).", "Our DFT code, r²SCAN single point with band energies (11 atoms, 135 k-points, bands at 4 k-points): 10 s on 4 vCPUs (AMD EPYC).", "Our DFT code, r²SCAN DFPT Γ-point phonons, permittivity and Born charges with their ground state (11 atoms, 48 k-points, further k-points of its own for the field's response): 23 s on 16 vCPUs (AMD EPYC).", "pydefect, finite-size charge corrections, 24 runs: 2 s each on 4 vCPUs, summing to 48 s.", "Its runs, timed or not, include those on the perfect crystal, and any on an element, but not those behind its hull of competing phases."]}}